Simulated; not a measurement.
{"formula": "Eu2Pb", "space_group": "Pnma", "property": "Mössbauer parameters", "of": {"nucleus": "151Eu"}, "method": {"name": "r²SCAN", "program": "dft", "known_error": "In our tests its isomer shifts missed 26 measured ones by 1.3 mm/s on average, of a range of 14."}, "notes": ["The parameters are for atoms at rest. Velocities are for the γ ray of 21.54 keV. The coupling is eQVzz, for the ground level's tabulated quadrupole moment Q of +903 mb (Stone, IAEA, INDC(NDS)-0833, 2021). A site's number counts its element's sites in the structure's order.", "The isomer shift is against EuF₃, from the density at the nucleus by a straight line that is fitted to the measured shifts of 26 sites. It spreads the shifts of Eu(II) about half as widely again as they are measured. For Eu(III) it has held only in oxides and a fluoride. Beside Cl and Br, r²SCAN left that ion partly divalent, and its shift 4 mm/s too low. We haven't compared this nucleus's calculated couplings with measured ones.", "Spin–orbit coupling is left out, which can move the gradients at and beside Eu and Pb. In our tests it moved some heavy elements' by next to nothing, and Bi's in Bi₂Se₃ by over half.", "The gradients are those of the magnetic state, whose order, uneven filling of the orbitals or slight distortion can give a site a gradient or an asymmetry that the structure's symmetry forbids.", "In a metal, Eu that is really trivalent or of intermediate valence can come out too nearly divalent, with a shift that is several mm/s too low.", "Where the asymmetry is near 1, the signs and Vzz's axis say little.", "The remaining notes are on the crystal's structure and ground state.", "r²SCAN puts Eu's filled 4f levels too high, which narrows the gap of a compound of divalent Eu or closes it, and its volume can be 5% too small.", "r²SCAN can choose the wrong magnetic order in a metal."], "caution": "The crystal's structure or ground state is in some doubt; see the notes after the results.", "values": {"sites": {"Eu1": {"isomer_shift_mm_per_s": -9.0, "quadrupole_coupling_mm_per_s": 2.67, "Vzz_1e21_V_per_m2": 2.12, "asymmetry": 0.82, "Vzz_axis": "towards a neighbouring Pb"}, "Eu2": {"isomer_shift_mm_per_s": -8.9, "quadrupole_coupling_mm_per_s": 3.79, "Vzz_1e21_V_per_m2": 3.01, "asymmetry": 0.38, "Vzz_axis": "towards a neighbouring Pb"}}, "mean_isomer_shift_mm_per_s": -9.0}, "structure": {"cell": {"a": 7.462, "b": 5.519, "c": 9.945}, "sites": [["Eu", "4c", 0.0114, 0.25, 0.2151], ["Eu", "4c", 0.2033, 0.25, 0.5842], ["Pb", "4c", 0.2426, 0.25, 0.9112]], "relaxed_in": "r²SCAN", "starting_structure": "a calculated one from the Open Quantum Materials Database"}, "ground_state": {"method": "r²SCAN", "program": "dft", "energy_above_hull_meV_per_atom": 0, "magnetic_order": "antiferromagnetic"}, "notes_on_the_results": {"notes": ["No hyperfine field is given, since in our tests at Eu and Gd its contact part was 3 to 8 times the whole measured field.", "The remaining notes are on the crystal's structure and ground state.", "Spin–orbit coupling takes the ground state's density of states at the Fermi level from 0.12 to 0.52 per eV per atom. So large a change may come from a sharp peak, and is then unreliable."]}, "run_times": {"this_property": ["r²SCAN single point with electric field gradients, 2 runs (12 atoms, spin-polarised): 2.6 min (224 k-points) and 3.0 min (450 k-points) on 16 vCPUs (AMD EPYC)."]}}